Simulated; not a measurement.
{"formula": "FeNiRuGe", "space_group": "F-43m", "property": "magnetocrystalline anisotropy and orbital moments", "method": {"name": "r²SCAN with spin–orbit coupling, by second variation with a local stand-in for r²SCAN's exchange–correlation kernel in the spins' response", "program": "dft", "known_error": "We haven't tested its orbital moments against measurements."}, "notes": ["Orbital moments are means over a site's atoms, within atomic spheres, in second variation, and positive where parallel to the atom's spin.", "The finest k-mesh has 729 points, with 41 empty bands and a smearing of 0.1 eV.", "The remaining notes are on the crystal's structure and ground state.", "r²SCAN puts the magnetic metals Cr, Fe and Co too low in energy beside many of their compounds, so one that has been made can seem unstable, most of all where that element is among its competing phases.", "r²SCAN can give a metal moments that are too large, or that the real one lacks, and can choose the wrong order."], "structure": {"cell": {"a": 5.861}, "sites": [["Fe", "4a", 0, 0, 0], ["Ni", "4c", 0.25, 0.25, 0.25], ["Ru", "4d", 0.75, 0.75, 0.75], ["Ge", "4b", 0.5, 0.5, 0.5]], "relaxed_in": "r²SCAN", "starting_structure": "a calculated one from the Open Quantum Materials Database"}, "values": {"anisotropy_constant_MJ_per_m3": null, "spin_magnetisation_T": 0.85, "orbital_moments_μB": {"spins along a": {"Fe": 0.046, "Ni": 0.02}}}, "ground_state": {"method": "r²SCAN", "program": "dft", "energy_above_hull_meV_per_atom": 102, "magnetic_order": "ferromagnetic"}, "notes_on_the_results": {"notes": ["Spin–orbit coupling is added to the collinear state by second variation. In r²SCAN the spin moments within atomic spheres are Fe 3.08, Ni 0.24, Ru 0.39 μB.", "The crystal and its order are cubic, so to second order in the coupling no direction is favoured. The fourth-order constant that is left isn't calculated. In a metal it is usually some hundredths of a MJ/m³, but can be much more where an atom has a large orbital moment."]}, "run_times": {"this_property": ["r²SCAN single point with force-theorem magnetic anisotropy (4 atoms, 9×9×9 k-mesh, spin-polarised): 50 s on 4 vCPUs (Intel Xeon)."]}}